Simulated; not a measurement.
{"title": "the first reaction of Br₂ near the Ge–Ge back bond of (*Ge)₂GeBr₂, on Ge(111), with one H on each top Ge atom (after 1 HBr)", "sort": "an etchant's first reaction at a bond", "process": "chemical etching, by neutral molecules or atoms in a vacuum, with no ions, light or solvent", "equation": "the surface + Br₂(g) → Br (on a further Ge42) + Br (on the site's own Ge46), with the surface's Ge33–Ge42 and Ge39–Ge46 (the named bond) parted", "notation": "A star marks an atom that is bound to the rest of the solid, a dot a dangling bond, and (g) one molecule or atom in the gas.", "surface": "Ge(111), with one H on each top Ge atom. On the reacting Ge atom, Br took the place of H. The surface had already been through (*Ge)₃GeBr + HBr(g) → (*Ge)₂GeBr₂ + *GeH. Each earlier step gave the lowest such product that a search found, whatever its barrier.", "molecules": ["Br₂, bromine"], "method": {"slab": "The slab was cut from the bulk crystal, with 3 bilayers and an H-capped back. The lowest bilayer and its H are held. For this record DFT relaxed all but the 27 held atoms of the slab's 74 (Ge₅₄H₁₈Br₂), in a periodic cell of 12.00 by 12.00 Å at 120° (1.25 nm²) that is 27.5 Å high.", "dft": "Plane-wave PAW DFT, with a cutoff of 510 eV (around which the plane waves fade out), a 2×2 mesh of k-points shifted from Γ by 0.5 and 0.5 of a step, Gaussian smearing of 0.01 eV and a dipole correction. Each gas is one molecule in a box, at the same cutoff. Structures were converged on r²SCAN+rVV10's own forces, to 0.03 eV/Å unless a doubt says otherwise, by our optimiser, in which a learned potential only chooses the next point. Each energy is then a single point with a search for lower electronic states, magnetic ones included. The values in HSE06-D3(BJ), rev-vdW-DF2 and RPBE are such single points on r²SCAN+rVV10's structures, and not those methods' own minima or saddles. RPBE has no dispersion term, so can put a state that dispersion binds, as it does a large adsorbed molecule, far too high.", "search": "Paths were searched with the potential PET-MAD (PET-MAD-S 1.6, learned from r²SCAN without spin), with D3(BJ) added. From 5 choices of reacting atoms it relaxed 142 poses with the bonds half made, tried to climb from 19 of them to saddles, and drove the bonds from 10 other starts, and found 6 paths, repeats included. The choices were of these sorts: end on; side on. 6 of the lowest paths were then tried in DFT. The record gives one that runs downhill from the gas if there is one, and otherwise the lowest, preferring those without side reactions. Each saddle has a negative curvature in DFT, and was followed down on both sides. A lower path, or another reaction altogether, may exist. Any barrier between the gas and the path's start wasn't searched for in DFT. Beside those counts, a second search from 40 new starts, with another learned potential, offered DFT two further paths. The path that is given came from it. Paths that begin after some other reaction were refused.", "zero_point_terms": "They are harmonic, from the vibrations of 9 atoms at and around the reacting bonds, with all the others held.", "warnings": "The optimiser's points go through the program's interface for dynamics, which can warn of a trajectory's energy whenever the search jumps to an unrelated structure. A real change of electronic state at a given structure shows against its single point, and is then listed as a doubt."}, "known_errors": ["Where 17 saddles from the same search were set against experiments, mostly for small molecules on silicon and metals, r²SCAN+rVV10's energy from the gas was off by 0.38 eV on average (70% of their mean size), and too low in 16. Against seven measured activation energies of eliminations from silanes, halodisilanes and germanes in the gas, r²SCAN+rVV10 with zero-point terms was off by 0.18 eV on average (8%), and missed our mark on the changes between like reactions (0.28 eV off, or about 100% of their mean size). On those molecules ωB97M-V (7%) and CCSD(T) (5%) met our marks. The highest step of one atom's removal didn't predict the measured activation energies of eight whole etches of Si and SiO₂, and missed our mark. Three of those, all by halogens or their atoms, had a stage for which no path to a stable product was found, and the other five were off by 0.8 eV on average (about 80%).", "In a random 44 steps with a whole barrier, a harder search from another seed moved that by a mean 0.04 eV (3%), and lowered no highest saddle by over 0.05 eV, but in two it found only a barrier 0.3 or 0.5 eV (5 or 48%) higher. Of eight with a partial or stray path, it lowered one by 1.05 eV (75% of those barriers' mean). Of 11 with no barrier, it gave a saddle in one. ", "Energies are electronic ones, extrapolated to no smearing, with no zero-point, thermal or entropy terms and no spin–orbit coupling. They hold for this slab and coverage, and the slab's size wasn't varied for this case.", "A surface that earlier steps prepared may not be in its lowest form. ", "Only this bond was searched, so the etchant may react more easily at another. "], "doubts": ["Some of these results are doubtful; see the notes after them."], "reacting_bonds": {"mechanism_searched": "A search for the cleavage of just this bond found no path from the whole etchant and surface. So this one asked only for one Br–Br bond's parting beside it, and the equation tells what followed.", "how_the_search_began": "end on", "bonds_to_break": ["Br75–Br76"], "pairs_that_the_search_drew_together": ["Ge46–Br75"]}, "outcome": "One saddle was found on the path.", "values": [{"quantity": "barrier", "definition": "The energy of the saddle less that of the adsorbed complex. The path itself starts 0.10 eV above the latter, and no barrier between those two was calculated.", "eV": {"r²SCAN+rVV10": 0.75, "HSE06-D3(BJ)": 0.91, "rev-vdW-DF2": 0.59, "RPBE": 0.83}, "agreement": "The slab's 3 methods with dispersion span 0.32 eV, or 43% of r²SCAN+rVV10's value.", "zero_point_term_to_add_eV": {"r²SCAN+rVV10": -0.02}}, {"quantity": "saddle's energy from the gas", "definition": "The energy of the saddle less that of the reactants apart. It's negative where the saddle lies below the gas's level.", "eV": {"r²SCAN+rVV10": 0.27, "HSE06-D3(BJ)": 0.4, "rev-vdW-DF2": 0.11, "RPBE": 0.84}, "agreement": "The slab's 3 methods with dispersion agree on the sign, and span 0.29 eV, or 107% of r²SCAN+rVV10's value. RPBE, without dispersion, has the same sign as r²SCAN+rVV10.", "zero_point_term_to_add_eV": {"r²SCAN+rVV10": -0.01}}, {"quantity": "reverse barrier", "definition": "The energy of the saddle less that of the path's end.", "eV": {"r²SCAN+rVV10": 0.39, "HSE06-D3(BJ)": 0.45, "rev-vdW-DF2": 0.47, "RPBE": 0.63}, "agreement": "The slab's 3 methods with dispersion span 0.08 eV, or 21% of r²SCAN+rVV10's value.", "zero_point_term_to_add_eV": {"r²SCAN+rVV10": 0.0}}, {"quantity": "adsorption energy", "definition": "The energy of the adsorbed complex less that of the reactants apart. It's negative where the gas binds, before it reacts. Only places near the reacting sites were searched.", "eV": {"r²SCAN+rVV10": -0.48, "HSE06-D3(BJ)": -0.51, "rev-vdW-DF2": -0.48, "RPBE": 0.01}, "agreement": "The slab's 3 methods with dispersion agree on the sign, and span 0.03 eV, or 6% of r²SCAN+rVV10's value.", "zero_point_term_to_add_eV": {"r²SCAN+rVV10": 0.01}}, {"quantity": "reaction energy", "definition": "The energy of the path's end less that of the reactants apart. It's negative where the step releases energy. The product is the minimum in which this path ends, and may not be the lowest.", "eV": {"r²SCAN+rVV10": -0.12, "HSE06-D3(BJ)": -0.05, "rev-vdW-DF2": -0.36, "RPBE": 0.21}, "agreement": "The slab's 3 methods with dispersion agree on the sign, and span 0.31 eV, or 258% of r²SCAN+rVV10's value. RPBE, without dispersion, has the opposite sign to r²SCAN+rVV10.", "zero_point_term_to_add_eV": {"r²SCAN+rVV10": 0.0}}], "rate_constants": {"about": "log₁₀ of rates in s⁻¹ over one saddle at one site, by harmonic transition-state theory. Each takes its method's energies, and r²SCAN+rVV10's quantum vibrations of the atoms that the zero-point terms cover, with those under 50 cm⁻¹ raised to that. The spread is that of the methods with dispersion. It isn't the whole error, since tunnelling, other paths, anharmonic motion and the other atoms' entropy are left out. None is given where a barrier is too low for the theory, or from a molecule that the method binds by under 3kT. They haven't been checked against measurements, and aren't rates of growth or etching.", "tables": [{"of": "From the gas over the saddle. It's for a free site and an ideal gas at 1 Torr, and holds while adsorbed molecules mostly desorb again. None is given where they would mostly fill the site.", "rates": [{"celsius": 25, "log10_per_second": {"r²SCAN+rVV10": -2.8, "HSE06-D3(BJ)": -5.1, "rev-vdW-DF2": -0.2, "RPBE": -12.6}, "spread_in_decades": 4.9}, {"celsius": 250, "log10_per_second": {"r²SCAN+rVV10": -0.6, "HSE06-D3(BJ)": -1.8, "rev-vdW-DF2": 1.0, "RPBE": -6.1}, "spread_in_decades": 2.8}, {"celsius": 600, "log10_per_second": {"r²SCAN+rVV10": 0.8, "HSE06-D3(BJ)": 0.0, "rev-vdW-DF2": 1.7, "RPBE": -2.5}, "spread_in_decades": 1.7}]}, {"of": "From the adsorbed complex over the saddle. The molecule can desorb instead, so this doesn't rank gases by how readily they react.", "rates": [{"celsius": 25, "log10_per_second": {"r²SCAN+rVV10": 0.2, "HSE06-D3(BJ)": -2.6, "rev-vdW-DF2": 2.8, "RPBE": null}, "spread_in_decades": 5.4}, {"celsius": 250, "log10_per_second": {"r²SCAN+rVV10": 5.6, "HSE06-D3(BJ)": 4.0, "rev-vdW-DF2": 7.1, "RPBE": null}, "spread_in_decades": 3.1}, {"celsius": 600, "log10_per_second": {"r²SCAN+rVV10": 8.5, "HSE06-D3(BJ)": 7.5, "rev-vdW-DF2": 9.4, "RPBE": null}, "spread_in_decades": 1.9}]}, {"of": "Backwards from the path's end over the saddle.", "rates": [{"celsius": 25, "log10_per_second": {"r²SCAN+rVV10": 5.4, "HSE06-D3(BJ)": 4.3, "rev-vdW-DF2": 4.1, "RPBE": 1.3}, "spread_in_decades": 1.3}, {"celsius": 250, "log10_per_second": {"r²SCAN+rVV10": 8.2, "HSE06-D3(BJ)": 7.6, "rev-vdW-DF2": 7.5, "RPBE": 5.9}, "spread_in_decades": 0.7}, {"celsius": 600, "log10_per_second": {"r²SCAN+rVV10": 9.7, "HSE06-D3(BJ)": 9.4, "rev-vdW-DF2": 9.3, "RPBE": 8.4}, "spread_in_decades": 0.4}]}]}, "states": {"about": "All of these are r²SCAN+rVV10's, unless a key names another method. An atom's number is its place in the cell, and a bonded neighbour is any atom within about 1.3 times the sum of the covalent radii, which at a saddle can be a mere contact. Energies count from the surface before the step, with any arriving gas far away. An imaginary wavenumber is from DFT's curvature along a direction that the optimiser's model gave, so its size is a lower limit. Bader's charges are left out where their basins were doubtful, and on a slab with covalent bonds between like atoms, where their signs can mislead. Löwdin's are on another scale, and are too positive by the electrons that their orbitals miss, as their mean shows. A slab's gap and edges are those of the whole thin slab at its k-points, surface states and underside included, so they aren't the material's own. Those points omit Γ, so they can overstate even the slab's gap, and serve only to compare states. Where a molecule has no bound empty level, its LUMO is a state of its box. The dipole is the whole cell's, and is positive where its positive end is on top.", "in_order": [{"state": "the surface before the step", "is": "a minimum", "bonded_neighbours_Å": {"Ge46": "Br73 2.36, Br72 2.39, Ge39 2.50, Ge37 2.50"}, "loewdin_charges_e": {"Ge46": 0.4, "mean of all atoms": 0.03}, "gap_eV": {"r²SCAN+rVV10": 1.43, "HSE06-D3(BJ)": 1.81}, "band_edges_from_the_vacuum_eV": {"r²SCAN+rVV10": {"highest_filled": -5.2, "lowest_empty": -3.77}, "HSE06-D3(BJ)": {"highest_filled": -5.38, "lowest_empty": -3.56}}, "dipole_e_Å": -0.33}, {"state": "the arriving gas", "is": "a molecule of Br₂", "lengths_Å": {"Br75–Br76": 2.29}, "bonded_neighbours_Å": {"Br75": "Br76 2.29", "Br76": "Br75 2.29"}, "loewdin_charges_e": {"Br75": 0.03, "Br76": 0.03, "mean of all atoms": 0.03}, "homo_lumo_gap_eV": {"r²SCAN+rVV10": 2.65, "HSE06-D3(BJ)": 3.71}}, {"state": "the adsorbed complex", "is": "a minimum off the path, the lowest that was found with the gas whole, which may lie at another site", "energy_eV": -0.48, "lengths_Å": {"Br75–Br76": 2.36, "Br75–Br72": 2.93, "Br75–H71": 2.9}, "bonded_neighbours_Å": {"H71": "Ge54 1.53", "Br72": "Ge46 2.46", "Br75": "Br76 2.36", "Br76": "Br75 2.36"}, "loewdin_charges_e": {"H71": -0.01, "Br72": -0.16, "Br75": 0.01, "Br76": -0.09, "mean of all atoms": 0.03}, "gap_eV": {"r²SCAN+rVV10": 1.28, "HSE06-D3(BJ)": 1.77}, "dipole_e_Å": -0.54}, {"state": "the path's start", "is": "a minimum", "energy_eV": -0.38, "lengths_Å": {"Br75–Br76": 2.34, "Ge46–Br75": 4.11}}, {"state": "the saddle", "is": "a saddle", "energy_eV": 0.27, "lengths_Å": {"Br75–Br76": 2.48, "Ge46–Br75": 2.77}, "imaginary_wavenumber_per_cm": 50, "bonded_neighbours_Å": {"Ge46": "Br72 2.38, Br73 2.40, Br75 2.77, Ge37 2.55, Ge39 2.80", "Br75": "Br76 2.48, Ge46 2.77", "Br76": "Br75 2.48"}, "loewdin_charges_e": {"Ge46": 0.32, "Br75": -0.01, "Br76": -0.18, "mean of all atoms": 0.03}, "gap_eV": {"r²SCAN+rVV10": 0.33, "HSE06-D3(BJ)": 0.57}, "dipole_e_Å": -0.75}, {"state": "the path's end", "is": "a minimum", "energy_eV": -0.12, "lengths_Å": {"Br75–Br76": 3.54, "Ge46–Br75": 2.35}, "bonded_neighbours_Å": {"Ge46": "Br72 2.34, Br73 2.34, Br75 2.35, Ge37 2.61", "Br75": "Ge46 2.35", "Br76": "Ge42 2.44"}, "loewdin_charges_e": {"Ge46": 0.51, "Br75": -0.12, "Br76": -0.29, "mean of all atoms": 0.03}, "gap_eV": {"r²SCAN+rVV10": 0.37, "HSE06-D3(BJ)": 0.66}, "dipole_e_Å": -0.56, "other_bonds_since_the_reactants": "Ge42–Br76 formed, and Ge33–Ge42 and Ge39–Ge46 parted"}]}, "structures": {"about": "Positions in Å of the reacting groups and the atoms that hold them, with the vacuum along +z. The minima and saddles are r²SCAN+rVV10's. The slab is periodic in its plane, so two bonded atoms may be printed a cell apart.", "the path's start": "Ge37 1.87 8.07 14.20; Ge39 3.96 4.52 14.23; Ge42 7.96 4.59 14.08; Ge46 3.37 6.58 15.52; Br72 2.07 5.79 17.35; Br73 4.85 7.75 17.02; Br75 6.17 5.44 18.29; Br76 7.32 3.57 19.12", "the saddle": "Ge37 1.88 8.01 14.21; Ge39 4.00 4.49 14.25; Ge42 7.97 4.58 14.10; Ge46 3.38 6.72 15.83; Br72 1.92 5.84 17.49; Br73 4.07 8.65 17.08; Br75 5.58 5.61 17.09; Br76 7.54 4.79 18.37", "the path's end": "Ge37 1.82 8.10 14.31; Ge39 4.04 4.29 13.92; Ge42 8.00 4.59 15.21; Ge46 3.02 7.36 16.51; Br72 1.57 6.35 18.03; Br73 3.80 9.21 17.70; Br75 4.86 5.93 16.79; Br76 8.00 4.53 17.65"}, "notes_on_the_results": {"doubts": ["By the path's end, Ge33–Ge42 and Ge39–Ge46 parted too. The search didn't ask for that, and the energies include it.", "Another proposed path, which might be lower, came to nothing in DFT. It reacted in another way first."]}, "run_times": ["r²SCAN+rVV10 relaxation, with the learned potential PET-MAD choosing the steps, 11 runs (72 to 76 atoms): 45 to 335 s each on 16 vCPUs (AMD EPYC, Intel Xeon).", "r²SCAN+rVV10 single point, with a search for lower electronic states, 14 runs (72 to 76 atoms): 98 to 470 s each on 16 vCPUs (AMD EPYC, Intel Xeon, Intel Xeon 6975P-C).", "search for the lowest product with the learned potential PET-MAD and D3(BJ), 2 runs (74 to 76 atoms): 135 to 146 s each on 16 vCPUs (AMD EPYC, Intel Xeon).", "r²SCAN+rVV10 relaxation of a molecule in the DFT code, with the learned potential PET-MAD choosing the steps, 2 runs (2 atoms): 9 to 11 s each on 8 vCPUs (AMD EPYC).", "r²SCAN+rVV10 single point of a molecule in the DFT code, with a search for lower electronic states, 2 runs (2 atoms): 12 to 13 s each on 8 vCPUs (AMD EPYC).", "relaxations with the learned potential PET-MAD and D3(BJ) (74 atoms): 123 s on 8 vCPUs (AMD EPYC).", "search for the step's paths with the learned potential PET-MAD and D3(BJ), 2 runs (76 atoms): 1,547 to 3,733 s each on 16 vCPUs (AMD EPYC, Intel Xeon).", "starts for a second search with the learned potential PET-MAD and D3(BJ), 2 runs (76 atoms): 216 to 275 s each on 8 vCPUs (AMD EPYC).", "searches for saddles and their ends with a learned potential, and not DFT, 2 runs (76 atoms): 118 to 120 s each on one shared H100.", "rev-vdW-DF2 single point of a molecule in the DFT code, with a search for lower electronic states (2 atoms): 9 s on 8 vCPUs (AMD EPYC).", "RPBE single point of a molecule in the DFT code, with a search for lower electronic states (2 atoms): 5 s on 8 vCPUs (AMD EPYC).", "HSE06-D3(BJ) single point of a molecule in the DFT code, with a search for lower electronic states (2 atoms): 8 s on 8 vCPUs (AMD EPYC).", "rev-vdW-DF2 single point, with a search for lower electronic states, 4 runs (74 to 76 atoms): 139 to 177 s each on 16 vCPUs (AMD EPYC, Intel Xeon).", "RPBE single point, with a search for lower electronic states, 4 runs (74 to 76 atoms): 83 to 104 s each on 16 vCPUs (AMD EPYC, Intel Xeon).", "HSE06-D3(BJ) single point, with a search for lower electronic states, 4 runs (74 to 76 atoms): 20 to 21 s each on one H100.", "r²SCAN+rVV10 force constants by finite differences in the DFT code, 6 runs (74 to 76 atoms): 1,121 to 1,677 s each on 16 vCPUs (AMD EPYC 9755, Intel Xeon 6975P-C).", "r²SCAN+rVV10 force constants by finite differences in the DFT code (2 atoms): 21 s on 8 vCPUs (AMD EPYC).", "single points on a second search's paths with the learned potential PET-MAD and D3(BJ) (76 atoms): 47 s on 4 vCPUs (AMD EPYC).", "r²SCAN+rVV10 search for saddles and their ends in the DFT code, with the learned potential PET-MAD choosing the steps (76 atoms): 6,554 s on 16 vCPUs (AMD EPYC).", "rev-vdW-DF2 single points on 3 structures in the DFT code, with a search for lower electronic states (76 atoms): 397 s on 16 vCPUs (Intel Xeon).", "RPBE single points on 3 structures in the DFT code, with a search for lower electronic states (76 atoms): 529 s on 16 vCPUs (Intel Xeon).", "HSE06-D3(BJ) single points on 3 structures in the DFT code, with a search for lower electronic states (76 atoms): 63 s on one H100.", "search for open lines to the bond with the learned potential PET-MAD and D3(BJ) (76 atoms): 719 s on 16 vCPUs (AMD EPYC).", "search for an intact product with the learned potential PET-MAD and D3(BJ) (76 atoms): 547 s on 16 vCPUs (AMD EPYC)."]}